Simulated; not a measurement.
{"formula": "CsKHfS3", "space_group": "C2/c", "property": "band gap", "method": {"name": "HSE06, without phonons or spin–orbit coupling, but for the values that name the coupling", "program": "dft", "known_error": "In our tests on 150 semiconductors to which it gave 1 to 4 eV, HSE06 missed the measured gap by 0.3 eV on average, and was up to about 1 eV too narrow in ionic ones."}, "notes": ["HSE06's band edges were sought on its k-mesh, at points where the ground state's bands lie at or near their edges, and where its own levels pointed to a narrower gap. So a place that symmetry doesn't fix is usually taken from those bands, and is only rough.", "The change that spin–orbit coupling makes to the gap is from HSE06 made self-consistent with it.", "Coordinates of k are in the reciprocal axes of the conventional cell."], "values": {"band_gap_eV": 3.21, "gap_type": "indirect", "valence_top_at": "Γ", "conduction_bottom_at": "near k = (0.22, 1, 0.28)", "least_direct_gap_eV": 3.35, "least_direct_gap_at": "zone-boundary point k = (0, 1, 0)", "band_gap_with_spin_orbit_eV": 3.2, "least_direct_gap_with_spin_orbit_eV": 3.34}, "structure": {"cell": {"a": 7.404, "b": 14.793, "c": 6.873, "beta": 102.64}, "sites": [["Cs", "4e", 0, 0.2565, 0.25], ["K", "4e", 0, 0.5896, 0.25], ["Hf", "4e", 0, 0.9529, 0.25], ["S", "4e", 0, 0.7936, 0.25], ["S", "8f", 0.217, 0.0398, 0.5038]], "relaxed_in": "r²SCAN+rVV10", "starting_structure": "a calculated one from the Alexandria database"}, "ground_state": {"method": "r²SCAN+rVV10", "program": "dft", "energy_above_hull_meV_per_atom": 21, "band_gap_eV": 2.59, "band_gap_with_spin_orbit_eV": 2.58, "magnetic_order": "none"}, "run_times": {"this_property": ["HSE06 single point with band energies, 2 runs (12 atoms): 16 s (12 k-points, bands at 2 k-points) and 17 s (24 k-points, bands at 4 k-points) on 16 vCPUs.", "HSE06+SOC single point with band energies (12 atoms, 12 k-points, bands at 2 k-points): 2.8 min on 16 vCPUs (Intel Xeon).", "Together these used 53 vCPU-minutes."]}}